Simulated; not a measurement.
{"formula": "Rb2AsO3F", "space_group": "Pnma", "property": "relaxed structure and formation energy", "method": {"name": "r²SCAN", "program": "dft", "known_error": "On oxides and halides in our tests, it missed measured formation enthalpies by 0.07 eV per atom and volumes by 1% on average. Its competing phases and elements may have used any of our builds. Put on one zero, their energies agreed within 0.13 meV per atom in nine of ten, but about one magnetic run in fifty ended in another state."}, "notes": ["A learned potential took the relaxation's first steps, and DFT finished it. No distortion of lower symmetry was looked for, except any that an order of spins or orbitals brings, so the crystal may be unstable against one.", "The hull is built from a list of measured and predicted phases of these elements, in the same method. Most of those were relaxed by a learned potential and then loosely by DFT, which in a few left the potential's cell as it was.", "A label such as Rb1 counts that element's sites, in the structure's order.", "The formation energy is relative to bcc Rb, black As (not its usual form), O₂ molecules and F₂ molecules.", "Our list of phases has no other structure of this formula, so none was compared.", "The gap in r²SCAN is typically 20 to 30% too narrow, by our tests."], "values": {"formation_energy_eV_per_atom": -2.017, "energy_above_hull_meV_per_atom": 0, "cohesive_energy_eV_per_atom": 3.98, "band_gap_eV": 4.41, "gap_is_direct": true, "least_direct_gap_eV": 4.41, "density_g_per_cm3": 3.76, "volume_Å3_per_atom": 19.73, "magnetic_order": "none", "dimensions_of_bonding": 3, "is_polar": false, "nearest_neighbours_Å": {"As–O": 1.66, "As–F": 1.81, "Rb–F": 2.79, "Rb–O": 2.82}, "neighbours": {"Rb1": "6 O at 2.82 to 3.11 Å and 1 F at 2.92 Å [2 more F at 3.63 Å]", "Rb2": "1 F at 2.79 Å, 7 O (1 at 3.14, 2 at 3.17 and 4 at 3.18 Å) and 4 As (1 at 3.58 and 3 at 3.67 Å)", "As": "3 O at 1.66 Å, 1 F at 1.81 Å and 5 Rb (1 at 3.58, 3 at 3.67 and 1 at 3.78 Å)", "O1": "1 As at 1.66 Å and 5 Rb at 2.92 to 3.18 Å", "O2": "1 As at 1.66 Å and 4 Rb at 2.82 to 3.18 Å", "F": "1 As at 1.81 Å and 2 Rb at 2.79 and 2.92 Å"}, "lowest_mixture_of_other_formulas": [{"formula": "Rb5As3O10", "space_group": "P2_12_12_1", "share_of_atoms": 0.735, "formation_energy_eV_per_atom": -1.782, "structure_is_by_analogy": true}, {"formula": "Rb2AsOF5", "space_group": "I4mm", "share_of_atoms": 0.184, "formation_energy_eV_per_atom": -2.546, "structure_is_from": "OQMD"}, {"formula": "RbF", "space_group": "Fm-3m", "share_of_atoms": 0.082, "formation_energy_eV_per_atom": -2.87, "structure_is_from": "the Materials Project"}], "energy_above_that_mixture_meV_per_atom": -6}, "structure": {"cell": {"a": 8.129, "b": 6.338, "c": 10.723}, "sites": [["Rb", "4c", 0.0137, 0.25, 0.2177], ["Rb", "4c", 0.1784, 0.25, 0.5709], ["As", "4c", 0.2387, 0.25, 0.9096], ["O", "4c", 0.3259, 0.25, 0.0497], ["O", "8d", 0.2404, 0.5287, 0.3292], ["F", "4c", 0.0215, 0.25, 0.9457]], "relaxed_in": "r²SCAN", "before_relaxation": {"source": "a guess, made by putting other elements into another crystal's structure, and relaxing or resizing it with learned potentials", "space_group": "Pnma", "cell": {"a": 8.15, "b": 6.333, "c": 10.767}, "sites": [["Rb", "4c", 0.0187, 0.25, 0.2218], ["Rb", "4c", 0.1817, 0.25, 0.5691], ["As", "4c", 0.2379, 0.25, 0.9083], ["O", "4c", 0.3344, 0.25, 0.0446], ["O", "8d", 0.2482, 0.5283, 0.3272], ["F", "4c", 0.0242, 0.25, 0.9549]]}}, "notes_on_the_results": {"notes": ["No moments survive from a start with parallel spins.", "The band gap is direct, at Γ."]}, "run_times": {"relaxation_and_ground_state": ["The learned potential PET-MAD, first guess at the structure, which DFT may not use (28 atoms): 13 s on 4 vCPUs (AMD EPYC).", "r²SCAN single point (28 atoms, 24 k-points, spin-polarised): 70 s on 4 vCPUs (Intel Xeon).", "r²SCAN single point (28 atoms, 72 k-points): 18 s on 16 vCPUs (Intel Xeon).", "r²SCAN relaxation (28 atoms, 24 k-points, 4 steps): 13 s on 16 vCPUs (Intel Xeon).", "r²SCAN single point with band energies (28 atoms, 24 k-points, bands at 42 k-points): 22 s on 16 vCPUs (Intel Xeon).", "r²SCAN single point with band energies (28 atoms, 24 k-points, bands at 4 k-points): 31 s on 4 vCPUs (Intel Xeon).", "Together these used 22 vCPU-minutes."]}}